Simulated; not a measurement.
{"formula": "ZnTe", "space_group": "P-3m1", "property": "refractive index and optical absorption", "method": {"name": "r²SCAN+rVV10 by independent particles, moved to HSE06's gap, without excitons, local fields, phonons or spin–orbit coupling", "program": "dft", "known_error": "In our tests on 54 crystals with direct gaps over 1.2 eV, it missed the refractive index measured below the gap by 3% on average, while Abbe numbers were about a quarter too high, and absorption near the edge was often only half the measured."}, "notes": ["Local fields would lower the index and the absorption most for light polarised perpendicular to its layers. In our tests on four layered semiconductors, that index less the one within the layers was 0.2 to 0.6 too high, so a large birefringence may be half the real one, and a small one many times too small or of the wrong sign. If p, d or f levels of Te form a band edge, spin–orbit coupling mixes them, which can brighten a weak or forbidden transition, though not one that parity forbids, and can shrink the spread between polarisations.", "The onsets share the error of HSE06's gap. In our tests on 150 semiconductors to which it gave 1 to 4 eV, HSE06 missed the measured gap by 0.3 eV on average, and was up to about 1 eV too narrow in ionic ones.", "The remaining notes are on the crystal's structure and ground state.", "The gap in r²SCAN+rVV10 is typically 20 to 30% too narrow, by our tests.", "With spin–orbit coupling a gap in r²SCAN+rVV10 is usually too narrow, so it needn't be nearer the real one than the gap without."], "caution": "Some of these results are doubtful; see the notes after them.", "values": {"refractive_index_at_long_wavelengths": 2.76, "electronic_permittivity": 7.59, "refractive_index_at_589_nm": 3.03, "refractive_index_at_589_nm_by_polarisation": {"across c": 3.09, "along c": 2.91}, "birefringence_at_long_wavelengths": 0.088, "birefringence_at_589_nm": 0.176, "abbe_number": null, "onset_of_direct_absorption_at_1_per_μm_eV": 2.67, "onset_above_band_gap_eV": 0.91, "onset_of_direct_absorption_at_10_per_μm_eV": 2.94, "direct_absorption_at_589_nm_per_μm": 0.15, "efficiency_of_an_ideal_solar_cell_0.5_μm_thick_by_direct_absorption_percent": 8.3}, "measured": ["Measured on ZnTe (F-43m): electronic permittivity 7.28.", "Measured on ZnTe (sphalerite, F-43m): electronic permittivity 7.28.", "Measured on ZnTe (F-43m): electronic permittivity 7.28 (300 K).", "Measured on ZnTe (F-43m): refractive index 3.1 (300 K, near the band gap, on its long-wavelength side).", "Measured on ZnTe (F-43m): refractive index 2.76 (at 1240 nm, 298 K).", "Measured on ZnTe (cubic, F-43m): refractive index 2.99 (at 633 nm).", "Measured on ZnTe (F-43m): refractive index 3.1 (300 K, near band gap, long-wavelength side).", "Measured on ZnTe (cubic, point group -43m, F-43m): refractive index 3.06 (single crystal, at 589 nm).", "Measured on ZnTe (zincblende, F-43m): refractive index 2.8 (at 1030 nm).", "Measured on ZnTe (zincblende, F-43m): refractive index 3.06 (single crystal, at 589 nm, 298 K).", "Measured on ZnTe (F-43m): refractive index 2.79 (at 1000 nm, 298 K)."], "structure": {"cell": {"a": 4.269, "c": 7.158}, "sites": [["Zn", "2d", "1/3", "2/3", 0.1275], ["Te", "2d", "1/3", "2/3", 0.7391]], "relaxed_in": "r²SCAN+rVV10", "starting_structure": "a calculated one from the Alexandria database"}, "ground_state": {"method": "r²SCAN+rVV10", "program": "dft", "energy_above_hull_meV_per_atom": 106, "magnetic_order": "none"}, "notes_on_the_results": {"notes": ["Every transition is moved up by 0.50 eV, which makes the least direct gap 1.75 eV, as in HSE06. That is also its band gap.", "The transition across r²SCAN+rVV10's least direct gap, at Γ, is forbidden or nearly so: its Kane energy 2|p|²/m is under 0.01 eV. The first transition at that point whose mean Kane energy is 1 eV or more lies 0.96 eV higher.", "Direct absorption that is under 1 per μm, but can still matter in a thick piece, begins at the least direct gap of 1.75 eV.", "Some polarisation reaches 1 per μm at 2.66 eV, and at 3.04 eV all of them do, a spread of 0.37 eV. By axis, it is first reached at 2.66 eV across c and 3.04 eV along c.", "Up to 9 eV, the mean ε₂, smoothed by 0.1 eV, has a peak of 21 at 4.8 eV.", "Light of 589 nm lies above the direct gap, so the index there is the real part of a complex one, which we haven't tested and which can change fast with the wavelength. The mean index rises by 0.3021 from 656 to 486 nm, for an Abbe number of 6.7, which doesn't count, since the crystal absorbs at or near those wavelengths.", "Sunlight (AM1.5G) offers 21.0 mA/cm² above the band gap of 1.75 eV, of which a film 500 nm thick on a mirror, with no reflection at its front, absorbs 6.3. With only the radiative loss of a perfect absorber with that gap, a film's efficiency would be 8.3%.", "Spin–orbit coupling, which is left out, narrows the least direct gap by 0.32 eV, and may move the onsets by as much. The absorption at 589 nm could then be much stronger. A solar cell's efficiency could be far from this one.", "The remaining notes are on the crystal's structure and ground state.", "The crystal lies 106 meV per atom above another structure of this formula, a measured one (COD 1540181) in space group F-43m."]}, "run_times": {"this_property": ["HSE06 single point (4 atoms, 196 k-points): 11 s on 16 vCPUs (AMD EPYC).", "r²SCAN+rVV10 single point with independent-particle optics (4 atoms, 196 k-points, 49 bands, k·p interpolation between the k-points): 19 s on 4 vCPUs (AMD EPYC).", "r²SCAN+rVV10 single point with independent-particle optics (4 atoms, 196 k-points, 1 k-point for the optics, 7 empty bands): 9 s on 4 vCPUs (AMD EPYC).", "Together these used 4.8 vCPU-minutes."]}}